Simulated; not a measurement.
{"formula": "Ag2Au7In2", "space_group": "Immm", "property": "relaxed structure and formation energy", "method": {"name": "r²SCAN", "program": "dft", "known_error": "On alloys and other crystals with few anions or none in our tests, it missed measured formation enthalpies by 0.05 eV per atom and volumes by 1.5% on average. Its competing phases and elements may have used any of our builds. Put on one zero, their energies agreed within 0.13 meV per atom in nine of ten, but about one magnetic run in fifty ended in another state."}, "notes": ["A learned potential took the relaxation's first steps, and DFT finished it. No distortion of lower symmetry was looked for, except any that an order of spins or orbitals brings, so the crystal may be unstable against one.", "The values with spin–orbit coupling rest on a further run, with no atom moved. All the others leave it out.", "The hull is built from a list of measured and predicted phases of these elements, in the same method. Most of those were relaxed by a learned potential and then loosely by DFT, which in a few left the potential's cell as it was.", "In our tests the cohesive energies of 22 transition metals missed by 0.4 eV per atom on average, and a compound carries its elements' errors in proportion.", "The states at the Fermi level are averaged over about 0.1 eV.", "A label such as Au1 counts that element's sites, in the structure's order.", "The formation energy is relative to fcc Ag, fcc Au and tetragonal In.", "Our list of phases has no other structure of this formula, so none was compared."], "structure": {"cell": {"a": 3.972, "b": 8.176, "c": 12.845}, "sites": [["Ag", "4i", 0, 0, 0.1688], ["Au", "2b", 0, 0.5, 0.5], ["Au", "4j", 0.5, 0, 0.3348], ["Au", "8l", 0, 0.2482, 0.3375], ["In", "4g", 0, 0.2758, 0]], "relaxed_in": "r²SCAN", "before_relaxation": {"source": "a calculated one from the Alexandria database", "space_group": "Immm", "cell": {"a": 3.897, "b": 8.355, "c": 13.206}, "sites": [["Ag", "4i", 0, 0, 0.1685], ["Au", "2b", 0, 0.5, 0.5], ["Au", "4j", 0.5, 0, 0.3352], ["Au", "8l", 0, 0.2494, 0.3368], ["In", "4g", 0, 0.2791, 0]]}}, "values": {"formation_energy_eV_per_atom": -0.128, "energy_above_hull_meV_per_atom": 14, "cohesive_energy_eV_per_atom": 3.26, "band_gap_eV": 0.0, "states_at_fermi_level_per_eV_per_atom": 0.29, "unenhanced_sommerfeld_coefficient_mJ_per_K2_per_mol_of_atoms": 0.69, "density_g_per_cm3": 14.52, "volume_Å3_per_atom": 18.96, "magnetic_order": "none", "formation_energy_with_spin_orbit_eV_per_atom": -0.127, "band_gap_with_spin_orbit_eV": 0.0, "states_at_fermi_level_with_spin_orbit_per_eV_per_atom": 0.3, "dimensions_of_bonding": 3, "is_polar": false, "nearest_neighbours_Å": {"Au–In": 2.8, "Au–Au": 2.84, "Ag–Au": 2.86}, "neighbours": {"Ag": "10 Au at 2.86 to 2.97 Å and 2 In at 3.13 Å [cuboctahedron]", "Au1": "4 Au at 2.93 Å, 4 Ag at 2.94 Å and 4 In at 3.00 Å [cuboctahedron]", "Au2": "2 In at 2.80 Å, 6 Au (4 at 2.84 and 2 at 3.02 Å) and 2 Ag at 2.91 Å", "Au3": "6 Au at 2.84 to 3.02 Å, 3 Ag (2 at 2.86 and 1 at 2.97 Å) and 2 In at 2.89 Å", "In": "8 Au (2 at 2.80, 4 at 2.89 and 2 at 3.00 Å) and 2 Ag at 3.13 Å"}, "shortest_distances_of_other_pairs_Å": {"In–In": 3.67, "Ag–Ag": 3.97}, "lowest_mixture_of_other_formulas": [{"formula": "AgAu3", "space_group": "Pm-3m", "share_of_atoms": 0.485, "formation_energy_eV_per_atom": -0.06, "structure_is_from": "the Materials Project"}, {"formula": "AuIn", "space_group": "Cmcm", "share_of_atoms": 0.364, "formation_energy_eV_per_atom": -0.28, "structure_is_from": "our own calculations"}, {"formula": "Ag2Au3", "space_group": "P4/m", "share_of_atoms": 0.151, "formation_energy_eV_per_atom": -0.071, "structure_is_from": "OQMD"}], "energy_above_that_mixture_meV_per_atom": 14}, "notes_on_the_results": {"notes": ["The relaxed crystal is itself among the listed phases, one from Alexandria.", "No lower state came from starting with parallel spins."]}, "run_times": {"relaxation_and_ground_state": ["The learned potential PET-MAD, first guess at the structure, which DFT may not use (11 atoms): 11 s on 4 vCPUs (Intel Xeon).", "r²SCAN single point, 5 runs (11 atoms): from 15 s (144 k-points, light settings) to 39 s (432 k-points) on 4 vCPUs (Intel Xeon), summing to 2.0 min.", "r²SCAN relaxation, 2 runs (11 atoms, 6 steps): 29 s (225 k-points) and 42 s (432 k-points) on 16 vCPUs (Intel Xeon).", "r²SCAN single point with band energies (11 atoms, 225 k-points, bands at 193 k-points): 23 s on 16 vCPUs (Intel Xeon).", "r²SCAN single point with density of states (11 atoms, 128 k-points, 1,024-point k-mesh for the density of states): 25 s on 16 vCPUs (Intel Xeon).", "r²SCAN+SOC single point with density of states (11 atoms, 128 k-points, 1,024-point k-mesh for the density of states): 51 s on 16 vCPUs (Intel Xeon).", "Together these used 54 vCPU-minutes."]}}